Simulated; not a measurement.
{"formula": "PbSn2Po3", "space_group": "Immm", "property": "relaxed structure and formation energy", "method": {"name": "r²SCAN+rVV10", "program": "dft", "known_error": "On compounds with a large volume per atom in our tests, it missed measured formation enthalpies by 0.06 eV per atom and volumes by 1.7% on average."}, "notes": ["A learned potential took the relaxation's first steps, and DFT finished it. No distortion of lower symmetry was looked for, except any that an order of spins or orbitals brings, so the crystal may be unstable against one.", "The hull is built from a list of measured and predicted phases of these elements, in the same method. Most of those were relaxed by a learned potential and then loosely by DFT, which in a few left the potential's cell as it was.", "Without spin–orbit coupling, which lowers free atoms of Tl, Pb, Bi and Po, the cohesive energy is too high.", "The density takes Po's mass number as 209.", "A label such as Po1 counts that element's sites, in the structure's order.", "Our list of phases has no other structure of this formula, so none was compared.", "Nearly all the compounds of Po from which the hull is built are copies of like elements' compounds, so a missing competing phase is likelier than usual.", "Polonium has no stable isotope, so this crystal is radioactive."], "caution": "Some of these results are doubtful; see the notes after them.", "structure": {"cell": {"a": 4.608, "b": 6.53, "c": 13.835}, "sites": [["Pb", "2a", 0, 0, 0], ["Sn", "4i", 0, 0, 0.3349], ["Po", "2d", 0.5, 0, 0.5], ["Po", "4j", 0.5, 0, 0.1712]], "relaxed_in": "r²SCAN+rVV10", "before_relaxation": {"source": "a guess, made by putting other elements into another crystal's structure, with its cell estimated from like compounds, by learned potentials and a fit to DFT's volumes", "space_group": "Immm", "cell": {"a": 4.655, "b": 6.591, "c": 13.991}, "sites": [["Pb", "2a", 0, 0, 0], ["Sn", "4i", 0, 0, 0.3358], ["Po", "2d", 0.5, 0, 0.5], ["Po", "4j", 0.5, 0, 0.1718]]}}, "values": {"formation_energy_eV_per_atom": -0.201, "energy_above_hull_meV_per_atom": 8, "cohesive_energy_eV_per_atom": 3.1, "band_gap_eV": 0.0, "states_at_fermi_level_per_eV_per_atom": 0.009, "unenhanced_sommerfeld_coefficient_mJ_per_K2_per_mol_of_atoms": 0.02, "density_g_per_cm3": 8.55, "volume_Å3_per_atom": 34.69, "magnetic_order": "none", "formation_energy_with_spin_orbit_eV_per_atom": -0.115, "band_gap_with_spin_orbit_eV": 0.0, "states_at_fermi_level_with_spin_orbit_per_eV_per_atom": 0.012, "dimensions_of_bonding": 3, "is_polar": false, "nearest_neighbours_Å": {"Sn–Po": 3.23, "Pb–Po": 3.26}, "neighbours": {"Pb": "6 Po (2 at 3.26 and 4 at 3.30 Å) [octahedron]", "Sn": "6 Po (2 at 3.23, 2 at 3.24 and 2 at 3.27 Å) [octahedron]", "Po1": "4 Sn at 3.24 Å and 2 Pb at 3.26 Å", "Po2": "4 Sn (2 at 3.23 and 2 at 3.27 Å) and 2 Pb at 3.30 Å"}, "lowest_mixture_of_other_formulas": [{"formula": "SnPo", "space_group": "R3m", "share_of_atoms": 0.667, "formation_energy_eV_per_atom": -0.147, "structure_is_by_analogy": true}, {"formula": "PbPo", "space_group": "Fm-3m", "share_of_atoms": 0.333, "formation_energy_eV_per_atom": -0.334}], "energy_above_that_mixture_meV_per_atom": 8}, "notes_on_the_results": {"notes": ["The values with spin–orbit coupling rest on a further run, with no atom moved. All the others leave it out. In our tests on four compounds of Pb, formation energies lay 0.12 eV per atom below measured enthalpies on average without the coupling, and 0.03 below with it. The coupling's change in the states at the Fermi level is only rough, above all near a band's edge, since its tetrahedra aren't corrected for the bands' curvature. The states vary steeply with energy near the Fermi level, so their average can be far from the density at that level itself.", "The states at the Fermi level are averaged over about 0.1 eV. The mesh of k-points doesn't resolve so few, so they and the Sommerfeld coefficient are only rough.", "The formation energy is relative to fcc Pb, grey Sn and simple cubic Po.", "The relaxed crystal is itself among the listed phases, one built by analogy with a form of PbSn₂Te₃.", "No moments survive from a start with parallel spins.", "Any gap is under 0.05 eV, as the valence and conduction bands touch or nearly do. They are at most 0.01 eV apart.", "With spin–orbit coupling it has no gap, as the valence and conduction bands touch. Without it there is none, as they touch.", "Its bands, in r²SCAN+rVV10, touch or overlap only slightly, and that functional can close a real gap."]}, "run_times": {"relaxation_and_ground_state": ["The learned potential PET-MAD, first guess at the structure, which DFT may not use (6 atoms): 13 s on 4 vCPUs (AMD EPYC).", "r²SCAN+rVV10 single point (6 atoms, 48 k-points, spin-polarised): 71 s on 4 vCPUs (Intel Xeon).", "r²SCAN+rVV10 relaxation (6 atoms, 120 k-points, 10 steps): 4.2 min on 4 vCPUs (Intel Xeon).", "r²SCAN+rVV10 relaxation (6 atoms, 200 k-points, 6 steps): 53 s on 16 vCPUs (Intel Xeon).", "r²SCAN+rVV10 single point with band energies, 2 runs (6 atoms, 120 k-points): 6 s (bands at 117 k-points) and 16 s (bands at 599 k-points) on 16 vCPUs (AMD EPYC).", "r²SCAN+rVV10 single point with band energies, 3 runs (6 atoms, 120 k-points): from 37 s (bands at 69 k-points) to 43 s (bands at 58 k-points) on 4 vCPUs (Intel Xeon), summing to 2.0 min.", "r²SCAN+rVV10 single point with density of states (6 atoms, 135 k-points, 1,080-point k-mesh for the density of states): 28 s on 16 vCPUs (Intel Xeon).", "r²SCAN+rVV10+SOC single point with density of states (6 atoms, 135 k-points, 1,080-point k-mesh for the density of states): 60 s on 16 vCPUs (AMD EPYC).", "r²SCAN+rVV10+SOC single point with band energies, 2 runs (6 atoms, 135 k-points): 38 s (bands at 11 k-points) and 4.9 min (with a search for the band edges over many further k-points) on 16 vCPUs.", "Together these used 2.7 vCPU-hours."]}}